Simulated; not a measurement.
{"formula": "C7H3Br2NO", "space_group": "P-1", "property": "spin–orbit splittings at the band edges", "method": {"name": "r²SCAN with spin–orbit coupling", "program": "dft", "known_error": "In our tests on 11 semiconductors with no atom heavier than tellurium, r²SCAN's split-off energies were typically 5% under the measured ones (in Carrier and Wei, arXiv:cond-mat/0403409), while its gaps are usually too narrow, and its spin splittings have had only one test against measurement (Sakano et al., arXiv:1205.3005)."}, "notes": ["The bands, and so the gap, were made self-consistent with spin–orbit coupling, with no atom moved.", "The crystal has an inversion, which with time reversal keeps every level twofold, so no band's spins are split.", "Coordinates of k are in the reciprocal axes of the conventional cell.", "The remaining notes are on the crystal's structure and ground state.", "In a crystal of molecules, the gap in r²SCAN+rVV10 was typically 35 to 45% narrower than by G₀W₀ in our tests."], "structure": {"cell": {"a": 8.075, "b": 9.014, "c": 11.551, "alpha": 95.13, "beta": 108.1, "gamma": 106.93}, "sites": [["C", "2i", 0.1205, 0.2348, 0.4469], ["C", "2i", 0.1239, 0.4159, 0.62], ["C", "2i", 0.1595, 0.1043, 0.4073], ["C", "2i", 0.1648, 0.2846, 0.5745], ["C", "2i", 0.2327, 0.6222, 0.0715], ["C", "2i", 0.2426, 0.0208, 0.4907], ["C", "2i", 0.247, 0.2038, 0.6606], ["C", "2i", 0.2635, 0.4905, 0.0193], ["C", "2i", 0.2611, 0.6566, 0.1964], ["C", "2i", 0.2842, 0.0738, 0.6177], ["C", "2i", 0.3306, 0.3968, 0.0997], ["C", "2i", 0.3288, 0.5603, 0.2736], ["C", "2i", 0.3655, 0.4302, 0.2255], ["C", "2i", 0.3673, 0.601, 0.4028], ["H", "2i", 0.0544, 0.2969, 0.3812], ["H", "2i", 0.1832, 0.5213, 0.8507], ["H", "2i", 0.2344, 0.7575, 0.2347], ["H", "2i", 0.2793, 0.2424, 0.7589], ["H", "2i", 0.3279, 0.8435, 0.5116], ["H", "2i", 0.4212, 0.3585, 0.2866], ["O", "2i", 0.2303, 0.4489, 0.8987], ["O", "2i", 0.2762, 0.8958, 0.4458], ["N", "2i", 0.0923, 0.5206, 0.6632], ["N", "2i", 0.4003, 0.6404, 0.508], ["Br", "2i", 0.0964, 0.0307, 0.2357], ["Br", "2i", 0.1502, 0.7547, 0.9655], ["Br", "2i", 0.3666, 0.2158, 0.0306], ["Br", "2i", 0.3891, 0.9585, 0.731]], "relaxed_in": "r²SCAN+rVV10", "starting_structure": "a measured one from the Crystallography Open Database"}, "values": {"r²SCAN_gap_without_the_coupling_eV": 3.52, "r²SCAN_gap_with_the_coupling_eV": 3.52, "valence_top_at": "near k = (0.37, −0.42, 0.08)", "conduction_bottom_at": "near k = (0.23, 0.15, −0.21)", "valence_spin_splitting_meV": 0, "valence_spin_splitting_coefficient_α_eV_Å": 0, "conduction_spin_splitting_meV": 0, "conduction_spin_splitting_coefficient_α_eV_Å": 0}, "ground_state": {"method": "r²SCAN+rVV10", "program": "dft", "energy_above_hull_meV_per_atom": 332, "magnetic_order": "none"}, "notes_on_the_results": {"notes": ["Without the coupling, neither edge is a threefold level that lies clear of the other bands, so no split-off energy is given."]}, "run_times": {"this_property": ["r²SCAN single point, 2 runs (56 atoms): 15 s (18 k-points) and 37 s (60 k-points) on 16 vCPUs (Intel Xeon).", "r²SCAN single point with band energies, 2 runs (56 atoms, 18 k-points): 48 s (bands at 60 k-points) and 56 s (bands at 96 k-points) on 16 vCPUs (Intel Xeon).", "r²SCAN+SOC single point with band energies (56 atoms, 18 k-points, with a search for the band edges over many further k-points): 88 s on 16 vCPUs (Intel Xeon).", "Together these used 65 vCPU-minutes."]}}